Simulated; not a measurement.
{"formula": "C6H9N5O4", "space_group": "P-1", "property": "Bader charges", "method": {"name": "r²SCAN+rVV10, with Bader's analysis of the density", "program": "our DFT code", "known_error": "In our tests on over 100 crystals, our DFT code's and VASP's mean charges of an element differed by 0.01 e in the median, and by about 0.3 e at most, in perchlorates, where our DFT code's match a calculation with all the electrons."}, "notes": ["Sites are numbered by element in the order of the structure's list, and are given only where an element's atoms differ by 0.05 e or more.", "A Bader charge is not an oxidation state: in a salt it's usually smaller, and in an alloy it also counts how the atoms share the space.", "Our own script averages the atoms' charges, and gives any maximum of the density on a bond between two like atoms of a non-metal or metalloid to those atoms.", "The remaining notes are on the crystal's structure and ground state.", "In a crystal of molecules, the gap in r²SCAN+rVV10 was typically 35 to 45% narrower than by G₀W₀ in our tests."], "values": {"mean_charges_e": {"C": 1.36, "H": 0.39, "O": -1.25, "N": -1.33}, "charges_of_unlike_sites_e": {"C1": -0.02, "C2": 1.22, "C3": 1.77, "C4": 1.7, "C5": 1.71, "C6": 1.78, "H1": 0.07, "H2": 0.66, "H3": 0.12, "H4": 0.06, "H5": 0.51, "H6": 0.56, "H7": 0.52, "H8": 0.51, "H9": 0.5, "N1": -1.37, "N2": -1.31, "N3": -1.34, "N4": -1.3, "N5": -1.33}, "mean_basin_volumes_Å3": {"C": 5.8, "H": 3.6, "O": 16.9, "N": 15.5}}, "structure": {"cell": {"a": 5.596, "b": 7.714, "c": 10.833, "alpha": 75.04, "beta": 75.27, "gamma": 73.79}, "sites": [["C", "2i", 0.0176, 0.4626, 0.2146], ["C", "2i", 0.0456, 0.4093, 0.6951], ["C", "2i", 0.0563, 0.8262, 0.368], ["C", "2i", 0.2765, 0.2989, 0.5146], ["C", "2i", 0.2936, 0.8365, 0.9168], ["C", "2i", 0.4759, 0.1991, 0.0183], ["H", "2i", 0.0105, 0.3236, 0.2698], ["H", "2i", 0.067, 0.1717, 0.0404], ["H", "2i", 0.1247, 0.4931, 0.847], ["H", "2i", 0.2035, 0.4639, 0.1528], ["H", "2i", 0.1799, 0.0209, 0.4118], ["H", "2i", 0.2522, 0.7131, 0.2031], ["H", "2i", 0.3189, 0.9689, 0.2576], ["H", "2i", 0.4233, 0.6, 0.5927], ["H", "2i", 0.5189, 0.2225, 0.351], ["O", "2i", 0.0953, 0.7958, 1.0004], ["O", "2i", 0.2992, 0.125, 0.0882], ["O", "2i", 0.307, 0.8954, 0.7996], ["O", "2i", 0.4789, 0.2968, 0.907], ["N", "2i", 0.0995, 0.7126, 0.2826], ["N", "2i", 0.1332, 0.1791, 0.5288], ["N", "2i", 0.2116, 0.9355, 0.3478], ["N", "2i", 0.2354, 0.4186, 0.5955], ["N", "2i", 0.4693, 0.3086, 0.4146]], "relaxed_in": "r²SCAN+rVV10", "starting_structure": "a measured one from the Crystallography Open Database"}, "ground_state": {"method": "r²SCAN+rVV10", "program": "our DFT code", "energy_above_hull_meV_per_atom": 95, "magnetic_order": "none"}, "notes_on_the_results": {"notes": ["The remaining notes are on the crystal's structure and ground state.", "Its volume ends 6% smaller than in the measured structure from which it began. The calculation leaves out thermal and zero-point expansion."]}, "run_times": {"this_property": ["Our DFT code, r²SCAN+rVV10 single point with Bader charges (48 atoms, 105 k-points): 35 s on 16 vCPUs (AMD EPYC)."]}}